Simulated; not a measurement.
{"material": "amorphous SiO₂/largely crystalline HfO₂ with an oxide layer of 75% Nb and 25% Sc", "family": "dipole layers between amorphous silica and largely crystalline hafnia", "design": {"dopant": "Sc", "codopant": "Nb", "share": 75}, "added_cations_1e14_per_cm2": {"Nb": 5.44, "Sc": 1.81}, "method": "Learned potentials made this structure. NEP89 quenched the two films, and PET-MAD relaxed them, and then, with every mass set to 25 u, melted the middle of the stack at 5000 K, held it at 3200 K for 4.5 ps, cooled it to 1400 K in 9 ps and then to 100 K, and relaxed it. r²SCAN at 500 eV (PAW, Γ point, dipole correction) then relaxed it for up to 12 steps, towards 0.12 eV/Å. Atoms tagged 0 stayed where the potentials put them, and those tagged 2 moved as one body. The undoped stacks' and crystalline oxides' values were calculated beforehand in the DFT code, with the same PAW files. A threshold shift is the vacuum step of a blank, which is the same stack with a layer of HfO₂, less this stack's.", "check_against_measurements": "This method missed its check: for six elements, differences between mean shifts were 0.32 V off, where 0.25 was allowed and predicting no change gives 0.44. That supports a large change's direction, and not its size. The other quantities are unchecked. No measured shift was compared for Nb. Measured with Sc alone, in other stacks: −0.05 V for a whole film of its oxide, with fixed charge taken out (Adachi et al., ECS Transactions 11(4), 157, 2007).", "limits": "There is no silicon channel, gate metal or fixed charge, and the layer was put at the interface by hand. The potentials have no explicit long-range electrostatics. PET-MAD's energies favour large dipoles more than r²SCAN's do, so it probably exaggerates differences between layers. The slab's free faces can set its gap. The melt's height is fixed by an assumed volume for each oxide, which the added thickness mostly repeats.", "note": "This is one small glass. Its step scatters from glass to glass by 0.6 to 1.2 V, depending on the layer, so only the mean of many is a prediction. A state's shares are as the DFT code divides it among the atoms, and another division would give other shares.", "zero_of_the_shifts": "The blank only adds HfO₂ to HfO₂, which should shift nothing, yet its vacuum step lies 0.26 ± 0.05 V from that of the stack with no layer, for an unknown cause. So the zero of these shifts is unsure by about that much, and those from the blank were mostly more negative than the measured ones. This layer's mean shift is negative from the blank and positive from the stack with no layer, so the calculation doesn't show which way it moves a threshold.", "threshold_shift_of_all_cells_V": {"mean": -0.205, "standard_error": 0.066, "cells": 126, "mean_from_the_stack_with_no_layer": 0.056}, "r2SCAN": {"vacuum_step_hafnia_less_silica_eV": -1.685, "slab_gap_eV": 3.096, "highest_filled_state_shares": {"O": 0.95, "Si": 0.03, "Hf": 0.0, "Nb": 0.02, "Sc": 0.0}, "lowest_empty_state_shares": {"O": 0.33, "Si": 0.0, "Hf": 0.04, "Nb": 0.63, "Sc": 0.0}, "threshold_shift_V": 0.315, "largest_force_left_eV_per_angstrom": 0.09, "dopants": {"Nb": {"effective_coordination_number": 4.41, "oxygen_bond_angstrom": 1.905, "share_of_its_oxygens_on_Si": 0.05, "share_of_its_oxygens_on_Hf": 0.59}, "Sc": {"effective_coordination_number": 5.47, "oxygen_bond_angstrom": 2.107, "share_of_its_oxygens_on_Si": 0.33, "share_of_its_oxygens_on_Hf": 0.5}}, "Si_O_Si_bridges": 47, "oxygens_on_one_Si": 3, "O_O_bonds": 0}, "structure_from_the_learned_potentials": {"cell_angstrom": [10.5, 10.5, 30.0], "elements": "O O Si O O O O Si Si O O Si O O O Si O O Si Si Si O O Si O O O Si O O Si Si O O O O O Si Si O O O Si Si O O Si O O Si O O O O O O O O O Si O Si Si O O O O Si Si O O Si Hf O O O Hf Hf O O O Hf O Hf O Hf Hf O O Hf Hf O O O O Hf O O O O Hf Hf O Hf Hf O O O O O O O O O Hf Hf Hf Hf O O O O O Hf O O Hf O O O O Hf O O O Hf Hf O O O Hf O O O O O O Nb Nb Nb O Sc O O Nb O O Nb O O O O O O O O O Nb Sc O", "tags": "10001011101011000110110111110011001110110101000100010101111001010000100011221212111121222222212221121212211211221112122212211111111212221122122111111111111111111111111111", "positions_angstrom": [[9.556, 2.981, 10.298], [0.514, 7.755, 8.255], [7.578, 5.099, 6.293], [5.448, 2.96, 7.647], [7.625, 0.798, 13.781], [6.96, 9.418, 6.076], [9.194, 7.49, 12.168], [8.589, 3.382, 11.57], [2.569, 0.621, 9.591], [1.35, 4.02, 5.709], [9.605, 9.858, 13.211], [0.034, 3.964, 6.693], [1.282, 1.586, 9.563], [5.5, 0.944, 10.562], [3.249, 5.728, 5.939], [6.077, 6.374, 8.547], [7.47, 6.648, 5.719], [9.816, 6.21, 9.952], [10.253, 1.534, 10.096], [3.808, 7.034, 6.703], [5.439, 3.382, 11.444], [5.379, 4.761, 12.269], [5.039, 7.69, 5.874], [8.816, 0.728, 12.516], [0.858, 5.969, 12.064], [7.965, 0.484, 11.087], [7.027, 3.146, 11.175], [5.075, 6.157, 11.543], [6.71, 7.757, 7.98], [0.316, 5.029, 7.885], [6.752, 0.08, 10.054], [4.486, 0.771, 11.792], [4.504, 6.445, 8.077], [2.979, 3.756, 7.78], [5.204, 1.005, 15.963], [2.973, 0.379, 11.2], [8.871, 4.896, 12.022], [4.164, 3.02, 8.604], [9.81, 6.128, 11.574], [10.369, 0.678, 11.475], [4.05, 3.232, 5.456], [1.941, 6.22, 9.694], [5.555, 2.891, 6.041], [8.799, 8.401, 13.438], [9.461, 0.794, 8.887], [3.743, 1.508, 9.013], [9.966, 0.881, 7.358], [6.405, 9.076, 10.627], [0.534, 10.145, 7.045], [2.902, 4.169, 6.189], [2.411, 9.718, 8.784], [5.945, 6.218, 10.147], [6.595, 4.036, 5.529], [4.638, 2.271, 12.396], [0.008, 2.388, 7.081], [4.961, 10.002, 12.681], [5.542, 7.373, 12.464], [3.49, 6.327, 11.58], [1.71, 8.369, 11.432], [0.559, 6.25, 8.896], [9.084, 4.483, 6.127], [6.059, 8.851, 12.225], [1.488, 8.949, 7.699], [4.619, 3.652, 10.039], [8.576, 0.774, 6.547], [6.12, 1.372, 5.866], [6.996, 5.216, 7.828], [7.029, 0.372, 6.802], [2.013, 6.797, 11.234], [2.605, 8.134, 6.813], [6.599, 0.377, 8.426], [6.583, 7.89, 6.356], [1.826, 2.214, 19.032], [3.66, 6.469, 18.716], [6.566, 5.519, 24.536], [1.647, 0.271, 22.73], [4.562, 3.676, 20.398], [2.758, 9.018, 23.012], [8.37, 3.584, 18.907], [9.424, 3.769, 22.531], [5.887, 3.568, 18.75], [1.87, 5.453, 19.351], [5.74, 0.217, 18.622], [9.699, 3.854, 20.385], [4.124, 2.021, 24.5], [1.68, 9.21, 19.03], [0.172, 0.267, 24.117], [4.177, 0.271, 22.536], [9.372, 2.02, 24.491], [2.761, 2.02, 23.02], [8.008, 5.518, 23.008], [9.371, 5.523, 24.487], [6.567, 9.014, 24.536], [5.63, 1.888, 20.604], [1.315, 2.019, 24.544], [5.422, 0.265, 24.121], [4.174, 3.768, 22.536], [0.634, 3.896, 18.84], [2.86, 10.251, 15.891], [6.893, 3.766, 22.729], [4.661, 7.12, 20.45], [5.421, 7.266, 24.114], [8.407, 5.789, 17.308], [5.422, 3.767, 24.122], [8.01, 2.018, 23.013], [8.36, 5.632, 20.572], [3.041, 1.941, 20.813], [1.644, 3.769, 22.73], [5.666, 5.393, 20.554], [5.566, 9.005, 20.616], [9.422, 7.267, 22.524], [6.894, 0.267, 22.726], [0.367, 2.09, 20.579], [8.877, 7.867, 18.761], [7.109, 1.998, 19.131], [0.169, 3.768, 24.119], [9.394, 7.35, 16.75], [2.758, 5.52, 23.014], [1.314, 5.521, 24.538], [9.426, 0.272, 22.529], [3.015, 9.022, 20.652], [4.172, 7.266, 22.53], [6.567, 2.015, 24.54], [4.427, 0.208, 20.424], [0.783, 6.687, 16.225], [0.345, 9.178, 20.605], [9.75, 0.383, 20.531], [8.283, 1.995, 20.883], [0.432, 9.084, 17.042], [3.097, 5.546, 20.949], [8.42, 0.26, 18.995], [0.169, 7.268, 24.111], [8.31, 9.014, 20.947], [1.641, 7.269, 22.719], [4.124, 9.016, 24.486], [8.008, 9.017, 23.006], [7.093, 5.283, 18.702], [3.142, 3.774, 18.991], [6.892, 7.268, 22.719], [1.316, 9.015, 24.536], [9.806, 7.327, 20.434], [9.373, 9.019, 24.481], [4.122, 5.521, 24.491], [9.058, 2.36, 12.729], [9.054, 7.658, 14.811], [7.288, 8.901, 13.236], [1.815, 1.211, 13.701], [1.912, 8.093, 15.869], [9.4, 0.086, 17.22], [4.457, 10.259, 17.132], [1.994, 2.282, 16.831], [1.247, 9.921, 12.532], [3.091, 8.62, 17.611], [0.384, 5.525, 20.761], [4.689, 6.987, 17.156], [1.006, 7.274, 19.048], [3.169, 0.412, 18.704], [6.923, 1.689, 15.266], [1.457, 8.774, 14.246], [5.747, 5.581, 16.953], [6.757, 3.343, 14.905], [3.5, 6.998, 15.657], [6.107, 7.262, 18.848], [8.302, 9.261, 16.739], [0.463, 0.465, 18.658], [10.218, 0.898, 15.707], [7.922, 1.52, 16.947], [1.596, 1.09, 15.489], [7.176, 8.974, 19.272], [5.469, 8.77, 16.688]]}, "structure_after_r2SCAN": {"cell_angstrom": [10.5, 10.5, 30.0], "elements": "O O Si O O O O Si Si O O Si O O O Si O O Si Si Si O O Si O O O Si O O Si Si O O O O O Si Si O O O Si Si O O Si O O Si O O O O O O O O O Si O Si Si O O O O Si Si O O Si Hf O O O Hf Hf O O O Hf O Hf O Hf Hf O O Hf Hf O O O O Hf O O O O Hf Hf O Hf Hf O O O O O O O O O Hf Hf Hf Hf O O O O O Hf O O Hf O O O O Hf O O O Hf Hf O O O Hf O O O O O O Nb Nb Nb O Sc O O Nb O O Nb O O O O O O O O O Nb Sc O", "tags": "10001011101011000110110111110011001110110101000100010101111001010000100011221212111121222222212221121212211211221112122212211111111212221122122111111111111111111111111111", "positions_angstrom": [[9.578, 2.983, 10.298], [0.514, 7.755, 8.255], [7.578, 5.099, 6.293], [5.448, 2.96, 7.647], [7.658, 0.735, 13.703], [6.96, 9.418, 6.076], [9.174, 7.488, 12.061], [8.602, 3.365, 11.569], [2.578, 0.617, 9.582], [1.35, 4.02, 5.709], [9.629, 9.812, 13.148], [0.034, 3.964, 6.693], [1.296, 1.587, 9.556], [5.507, 0.924, 10.562], [3.249, 5.728, 5.939], [6.077, 6.374, 8.547], [7.47, 6.648, 5.719], [9.814, 6.179, 9.932], [10.268, 1.54, 10.076], [3.808, 7.034, 6.703], [5.457, 3.377, 11.438], [5.412, 4.753, 12.269], [5.039, 7.69, 5.874], [8.849, 0.695, 12.457], [0.851, 5.951, 12.042], [7.982, 0.453, 11.048], [7.043, 3.126, 11.178], [5.074, 6.14, 11.539], [6.71, 7.757, 7.98], [0.316, 5.029, 7.885], [6.749, 0.054, 10.045], [4.492, 0.764, 11.788], [4.504, 6.445, 8.077], [2.979, 3.756, 7.78], [5.293, 0.989, 15.846], [2.995, 0.343, 11.175], [8.882, 4.878, 12.026], [4.164, 3.02, 8.604], [9.808, 6.105, 11.547], [10.387, 0.669, 11.444], [4.05, 3.232, 5.456], [1.945, 6.19, 9.674], [5.555, 2.891, 6.041], [8.82, 8.366, 13.359], [9.461, 0.794, 8.887], [3.743, 1.508, 9.013], [9.966, 0.881, 7.358], [6.394, 9.058, 10.634], [0.534, 10.145, 7.045], [2.902, 4.169, 6.189], [2.411, 9.718, 8.784], [5.948, 6.215, 10.149], [6.595, 4.036, 5.529], [4.648, 2.267, 12.376], [0.008, 2.388, 7.081], [4.979, 10.011, 12.696], [5.466, 7.386, 12.457], [3.482, 6.239, 11.566], [1.748, 8.324, 11.382], [0.559, 6.25, 8.896], [9.084, 4.483, 6.127], [6.052, 8.84, 12.231], [1.488, 8.949, 7.699], [4.634, 3.648, 10.036], [8.576, 0.774, 6.547], [6.12, 1.372, 5.866], [6.996, 5.216, 7.828], [7.029, 0.372, 6.802], [2.024, 6.75, 11.213], [2.605, 8.134, 6.813], [6.599, 0.377, 8.426], [6.583, 7.89, 6.356], [2.013, 2.153, 18.863], [3.846, 6.387, 18.525], [6.774, 5.451, 24.36], [1.855, 0.203, 22.554], [4.755, 3.61, 20.224], [2.966, 8.95, 22.836], [8.55, 3.523, 18.745], [9.632, 3.701, 22.355], [6.066, 3.494, 18.573], [2.056, 5.389, 19.18], [5.924, 0.124, 18.462], [9.894, 3.791, 20.211], [4.332, 1.953, 24.324], [1.868, 9.144, 18.882], [0.38, 0.199, 23.941], [4.385, 0.204, 22.36], [9.581, 1.952, 24.315], [2.969, 1.952, 22.845], [8.216, 5.45, 22.832], [9.579, 5.455, 24.311], [6.776, 8.946, 24.36], [5.829, 1.819, 20.435], [1.523, 1.951, 24.368], [5.631, 0.197, 23.945], [4.383, 3.7, 22.361], [0.815, 3.833, 18.67], [3.001, 10.17, 15.758], [7.102, 3.698, 22.553], [4.849, 7.056, 20.267], [5.63, 7.198, 23.938], [8.584, 5.707, 17.139], [5.63, 3.699, 23.946], [8.218, 1.95, 22.838], [8.557, 5.57, 20.403], [3.247, 1.876, 20.64], [1.853, 3.701, 22.554], [5.858, 5.329, 20.372], [5.761, 8.937, 20.458], [9.63, 7.199, 22.349], [7.102, 0.199, 22.55], [0.566, 2.028, 20.413], [9.065, 7.794, 18.597], [7.3, 1.934, 18.962], [0.378, 3.7, 23.943], [9.567, 7.262, 16.595], [2.966, 5.452, 22.838], [1.522, 5.453, 24.362], [9.634, 0.204, 22.353], [3.214, 8.946, 20.486], [4.38, 7.198, 22.354], [6.775, 1.947, 24.364], [4.629, 0.142, 20.26], [0.961, 6.62, 16.093], [0.543, 9.12, 20.444], [9.941, 0.322, 20.359], [8.486, 1.928, 20.706], [0.605, 9.022, 16.91], [3.296, 5.491, 20.77], [8.595, 0.176, 18.837], [0.377, 7.2, 23.935], [8.511, 8.941, 20.773], [1.849, 7.201, 22.543], [4.332, 8.948, 24.31], [8.216, 8.949, 22.83], [7.27, 5.212, 18.535], [3.329, 3.708, 18.826], [7.1, 7.2, 22.543], [1.524, 8.947, 24.36], [10.002, 7.263, 20.266], [9.582, 8.951, 24.306], [4.331, 5.453, 24.316], [9.085, 2.328, 12.705], [9.167, 7.566, 14.682], [7.289, 8.827, 13.244], [1.961, 1.163, 13.571], [2.077, 8.038, 15.722], [9.576, -0.005, 17.071], [4.623, 10.18, 16.986], [2.174, 2.207, 16.701], [1.278, 9.895, 12.447], [3.285, 8.54, 17.46], [0.583, 5.456, 20.596], [4.87, 6.915, 16.962], [1.194, 7.213, 18.886], [3.354, 0.335, 18.55], [7.021, 1.664, 15.183], [1.543, 8.776, 14.147], [5.923, 5.505, 16.799], [6.87, 3.31, 14.798], [3.662, 6.948, 15.487], [6.282, 7.204, 18.666], [8.469, 9.185, 16.578], [0.642, 0.4, 18.496], [10.375, 0.825, 15.561], [8.088, 1.47, 16.818], [1.754, 1.03, 15.354], [7.356, 8.907, 19.103], [5.644, 8.706, 16.503]]}, "run_times": ["melt and quench of 2 cells with the learned potential PET-MAD, 64 runs (170 atoms): 2,147 to 6,907 s each on 4 vCPUs (AMD EPYC, Intel Xeon).", "r²SCAN relaxation, 126 runs (170 atoms): 148 to 974 s each on 16 vCPUs (AMD EPYC, Intel Xeon).", "HSE06 single point, 4 runs (170 atoms): 543 to 800 s each on 16 vCPUs (AMD EPYC, Intel Xeon)."]}